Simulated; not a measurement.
{"formula": "LaMgRh4", "space_group": "F-43m", "property": "relaxed structure and formation energy", "method": {"name": "r²SCAN", "program": "dft", "known_error": "On alloys and other crystals with few anions or none in our tests, it missed measured formation enthalpies by 0.05 eV per atom and volumes by 1.5% on average. Its competing phases and elements may have used any of our builds. Put on one zero, their energies agreed within 0.13 meV per atom in nine of ten, but about one magnetic run in fifty ended in another state."}, "notes": ["A learned potential took the relaxation's first steps, and DFT finished it. No distortion of lower symmetry was looked for, except any that an order of spins or orbitals brings, so the crystal may be unstable against one.", "The hull is built from a list of measured and predicted phases of these elements, in the same method. Most of those were relaxed by a learned potential and then loosely by DFT, which in a few left the potential's cell as it was.", "In our tests the cohesive energies of 22 transition metals missed by 0.4 eV per atom on average, and a compound carries its elements' errors in proportion.", "The states at the Fermi level are averaged over about 0.1 eV.", "The formation energy is relative to double hcp La, hcp Mg and fcc Rh.", "Our list of phases has no other structure of this formula, so none was compared."], "structure": {"cell": {"a": 7.499}, "sites": [["La", "4a", 0, 0, 0], ["Mg", "4c", 0.25, 0.25, 0.25], ["Rh", "16e", 0.6243, 0.6243, 0.6243]], "relaxed_in": "r²SCAN", "before_relaxation": {"source": "a calculated one from the Alexandria database", "space_group": "F-43m", "cell": {"a": 7.552}, "sites": [["La", "4a", 0, 0, 0], ["Mg", "4c", 0.25, 0.25, 0.25], ["Rh", "16e", 0.6244, 0.6244, 0.6244]]}}, "values": {"formation_energy_eV_per_atom": -0.466, "energy_above_hull_meV_per_atom": 66, "cohesive_energy_eV_per_atom": 5.03, "band_gap_eV": 0.0, "states_at_fermi_level_per_eV_per_atom": 0.8, "unenhanced_sommerfeld_coefficient_mJ_per_K2_per_mol_of_atoms": 1.88, "density_g_per_cm3": 9.06, "volume_Å3_per_atom": 17.57, "magnetic_order": "none", "dimensions_of_bonding": 3, "is_polar": false, "nearest_neighbours_Å": {"Rh–Rh": 2.64, "La–Rh": 3.11, "Mg–Rh": 3.11}, "neighbours": {"La": "12 Rh at 3.11 Å and 4 Mg at 3.25 Å", "Mg": "12 Rh at 3.11 Å and 4 La at 3.25 Å", "Rh": "6 Rh (3 at 2.64 and 3 at 2.67 Å), 3 Mg at 3.11 Å and 3 La at 3.11 Å [icosahedron]"}, "lowest_mixture_of_other_formulas": [{"formula": "LaRh2", "space_group": "Fd-3m", "share_of_atoms": 0.5, "formation_energy_eV_per_atom": -0.731, "structure_is_from": "the Materials Project"}, {"formula": "MgRh3", "space_group": "Imm2", "share_of_atoms": 0.333, "formation_energy_eV_per_atom": -0.267, "structure_is_from": "the Materials Project"}, {"formula": "MgRh", "space_group": "Pm-3m", "share_of_atoms": 0.167, "formation_energy_eV_per_atom": -0.467, "structure_is_from": "the Materials Project"}], "energy_above_that_mixture_meV_per_atom": 66}, "notes_on_the_results": {"notes": ["No lower state came from starting with parallel or opposed spins."]}, "run_times": {"relaxation_and_ground_state": ["The learned potential PET-MAD, first guess at the structure, which DFT may not use (6 atoms): 11 s on 4 vCPUs (Intel Xeon).", "r²SCAN single point, 17 runs: from 5 s (6 atoms, 432 k-points, light settings) to 25 s (12 atoms, 256 k-points, spin-polarised, light settings) on 4 vCPUs (AMD EPYC), summing to 3.8 min.", "r²SCAN single point, 2 runs (12 atoms, 216 k-points, spin-polarised, light settings): 11 to 12 s each on 16 vCPUs (AMD EPYC).", "r²SCAN relaxation (6 atoms, 7×7×7 k-mesh, 5 steps): 10 s on 4 vCPUs (AMD EPYC).", "r²SCAN single point with band energies (6 atoms, 432 k-points, bands at 83 k-points): 12 s on 4 vCPUs (Intel Xeon).", "Together these used 24 vCPU-minutes."]}}